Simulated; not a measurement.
{"formula": "Zr7In3", "space_group": "C2/m", "property": "orbital make-up of the electronic states", "method": {"name": "r²SCAN, with Löwdin's projections of the states", "program": "our DFT code", "known_error": "In our tests on 61 crystals, our DFT code and VASP agreed within 0.05 eV on a centre and 1 point on a share nine times in ten, but another choice of orbitals often changes a share by 10 to 60% of itself, and typically moves a centre by 0.1 eV, or by 0.3 for an early metal's d and 0.7 for a metal's p."}, "notes": ["Our DFT code projects the states on free atoms' orbitals, made orthogonal by Löwdin's method, and our own script averages over energy, so counts and shares are approximate.", "A shell's centre is the mean energy of the middle 80% of its filled states, over all its element's atoms, and its marks are the means around their 10% and 90% points. Its count includes its share of the bonds, so a formally empty shell has one too.", "Energies are from the Fermi level, and states are counted down to −17 eV. A shell may have gaps between its marks, so its centre is a mean and needn't be a level. Weight in a distant band can pull a mark far out, and the centre too.", "Densities of states are of both spins, and are converged to about 5%, except beside narrow peaks and in dips. Those at the Fermi level are averaged over about 0.1 eV, so beside a steep edge they take in its tail.", "The rest of the states lies in shells that aren't named, such as most elements' outer s, or in no orbital, as between the atoms. Most metals' empty p shells aren't projected on, so their neighbours' counts and shares take in part of that weight.", "These states are calculated without spin–orbit coupling, which would split In 5p."], "structure": {"cell": {"a": 16.196, "b": 4.475, "c": 6.328, "beta": 102.89}, "sites": [["Zr", "2a", 0, 0, 0], ["Zr", "4i", 0.2025, 0, 0.6012], ["Zr", "4i", 0.3952, 0, 0.2001], ["Zr", "4i", 0.4075, 0, 0.6979], ["In", "2c", 0, 0, 0.5], ["In", "4i", 0.1959, 0, 0.1077]], "relaxed_in": "r²SCAN", "starting_structure": "a calculated one from the Alexandria database"}, "values": {"filled_shells": {"Zr 4d": {"electrons_per_atom": 3.1, "centre_eV": -1.38, "lower_mark_eV": -3.7, "upper_mark_eV": -0.3}, "In 5s": {"electrons_per_atom": 1.1, "centre_eV": -6.14, "lower_mark_eV": -7.4, "upper_mark_eV": -3.9}, "In 5p": {"electrons_per_atom": 2.4, "centre_eV": -2.32, "lower_mark_eV": -4.5, "upper_mark_eV": -0.8}}, "states_at_the_fermi_level_per_eV_per_atom": 1.03, "mean_states_per_eV_per_atom_in_ranges_from_the_fermi_level": {"−1.5 to 0 eV": 1.02, "−0.3 to 0 eV": 0.95, "0 to 0.3 eV": 0.99, "0 to 1.5 eV": 0.79}, "shares_at_the_fermi_level_percent": {"Zr 4d": 82, "In 5p": 9, "In 5s": 1, "the rest": 8}, "states_at_the_fermi_level_per_eV_per_atom_of_its_element": {"Zr 4d": 1.21, "In 5s": 0.024, "In 5p": 0.31}}, "ground_state": {"method": "r²SCAN", "program": "our DFT code", "energy_above_hull_meV_per_atom": 42, "magnetic_order": "none"}, "notes_on_the_results": {"notes": ["Within 1.5 eV of the Fermi level the density of states, per eV and atom and averaged over about 0.1 eV, is highest (1.28) at −0.70 eV. It stays above half of that from −2.23 to +1.08 eV, which reaches beyond those 1.5 eV. Within 1.5 eV of the Fermi level it is lowest (0.38) at +1.25 eV."]}, "run_times": {"this_property": ["Our DFT code, r²SCAN single point with density of states (10 atoms, 384 k-points, 2,475-point k-mesh for the density of states): 62 s on 16 vCPUs (AMD EPYC)."]}}